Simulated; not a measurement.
{"material": "amorphous SiO₂/largely crystalline HfO₂ with an oxide layer of 50% Eu and 50% Zr", "family": "dipole layers between amorphous silica and largely crystalline hafnia", "design": {"dopant": "Zr", "codopant": "Eu", "share": 50}, "added_cations_1e14_per_cm2": {"Eu": 3.63, "Zr": 3.63}, "method": "Learned potentials made this structure. NEP89 quenched the two films, and PET-MAD relaxed them, and then, with every mass set to 25 u, melted the middle of the stack at 5000 K, held it at 3200 K for 4.5 ps, cooled it to 1400 K in 9 ps and then to 100 K, and relaxed it. r²SCAN in VASP at 420 eV (PAW, Γ point, dipole correction) then relaxed it for up to 12 steps, towards 0.12 eV/Å. Atoms tagged 0 stayed where the potentials put them, and those tagged 2 moved as one body. A threshold shift is the vacuum step of a blank, which is the same stack with a layer of HfO₂, less this stack's. The learned potential is poor for open 4f shells, so it melted Y in place of Eu, and only the DFT relaxation tells the two apart. There Eu is trivalent, with its 4f electrons held in the core, so their levels are left out of the gap. Our DFT code has no PAW file of Eu, Gd or Yb with 4f in the core, so VASP calculated these cells. The undoped ones are our DFT code's.", "check_against_measurements": "This method missed its check: for six elements, differences between mean shifts were 0.32 V off, where 0.25 was allowed and predicting no change gives 0.44. That supports a large change's direction, and not its size. The other quantities are unchecked. No measured shift was compared for Eu. No measured shift was compared for Zr.", "limits": "There is no silicon channel, gate metal or fixed charge, and the layer was put at the interface by hand. The potentials have no explicit long-range electrostatics. PET-MAD's energies favour large dipoles more than r²SCAN's do, so it probably exaggerates differences between layers. The slab's free faces can set its gap. The melt's height is fixed by an assumed volume for each oxide, which the added thickness mostly repeats.", "note": "This is one small glass. Its step scatters from glass to glass by 0.6 to 1.2 V, depending on the layer, so only the mean of many is a prediction. A state's shares are of its weight inside VASP's PAW spheres, and another division would give other shares.", "zero_of_the_shifts": "The blank only adds HfO₂ to HfO₂, which should shift nothing, yet its vacuum step lies 0.26 ± 0.05 V from that of the stack with no layer, for an unknown cause. So the zero of these shifts is unsure by about that much, and those from the blank were mostly more negative than the measured ones.", "threshold_shift_of_all_cells_V": {"mean": -0.274, "standard_error": 0.07, "cells": 127, "mean_from_the_stack_with_no_layer": -0.013}, "r2SCAN": {"vacuum_step_hafnia_less_silica_eV": -2.213, "slab_gap_eV": 3.873, "highest_filled_state_shares": {"O": 0.91, "Si": 0.0, "Hf": 0.03, "Zr": 0.0, "Eu": 0.04}, "lowest_empty_state_shares": {"O": 0.14, "Si": 0.0, "Hf": 0.85, "Zr": 0.0, "Eu": 0.0}, "threshold_shift_V": 0.214, "largest_force_left_eV_per_angstrom": 0.071, "dopants": {"Eu": {"effective_coordination_number": 5.72, "oxygen_bond_angstrom": 2.348, "share_of_its_oxygens_on_Si": 0.19, "share_of_its_oxygens_on_Hf": 0.67}, "Zr": {"effective_coordination_number": 4.66, "oxygen_bond_angstrom": 2.039, "share_of_its_oxygens_on_Si": 0.3, "share_of_its_oxygens_on_Hf": 0.6}}, "Si_O_Si_bridges": 43, "oxygens_on_one_Si": 10, "O_O_bonds": 0}, "HSE06_on_that_structure": {"slab_gap_eV": 5.002}, "structure_from_the_learned_potentials": {"cell_angstrom": [10.5, 10.5, 29.0], "elements": "O O O O Si O O Si O O O Si O O Si O O Si O O O O O O O O O O Si O Si O Si O O Si O Si O O O O Si O Si O O Si O O Si Si Si O O Si O O O O O Si Si O Si Si O Si Si Si O O O O O O O O O O O Hf Hf O Hf Hf O O O O O O O O O O O O O Hf O Hf O Hf O O O Hf O O O O Hf O O O O O Hf O Hf O Hf Hf Hf Hf Hf Hf Hf Hf O O O Hf Hf O O Hf O O O Hf O Hf Zr O O O O O O O Zr O Zr Eu Zr O O Eu O O O Eu Eu O", "tags": "1011110101001111001100110100100110001000100101010101011100000001010010011121111122212121112221212222221212111222111122121121111121221222222211121111111111111111111111", "positions_angstrom": [[1.291, 1.927, 9.803], [8.316, 8.392, 5.316], [6.125, 0.547, 10.49], [1.991, 0.327, 11.789], [2.454, 1.695, 10.948], [0.37, 4.731, 11.841], [6.318, 6.711, 5.138], [5.046, 5.635, 10.896], [1.421, 1.264, 5.391], [5.093, 10.252, 12.937], [6.534, 1.057, 5.816], [5.37, 5.598, 5.829], [4.226, 9.347, 10.072], [4.37, 5.145, 9.49], [8.608, 9.083, 11.41], [2.486, 2.848, 12.022], [9.181, 1.003, 5.458], [1.27, 0.757, 8.688], [6.616, 1.895, 12.887], [9.607, 2.581, 12.405], [0.269, 9.429, 5.592], [5.67, 9.144, 5.624], [8.316, 7.576, 12.024], [3.139, 7.378, 8.954], [2.613, 5.385, 7.432], [6.545, 6.17, 10.547], [7.86, 4.992, 7.994], [8.038, 2.604, 7.174], [2.972, 5.002, 15.647], [3.978, 0.631, 5.592], [2.709, 4.539, 6.048], [9.094, 6.253, 9.866], [3.421, 8.009, 10.426], [3.137, 3.019, 6.345], [5.168, 0.045, 7.89], [8.206, 8.943, 8.216], [1.139, 9.862, 9.482], [0.126, 0.5, 5.975], [1.202, 4.577, 5.456], [2.591, 0.856, 7.761], [5.076, 4.551, 12.071], [9.595, 8.329, 7.638], [6.825, 8.054, 5.899], [4.243, 6.973, 11.345], [2.78, 1.459, 6.26], [3.798, 1.4, 10.062], [8.992, 4.563, 5.654], [8.038, 6.262, 11.103], [10.44, 6.802, 5.664], [0.723, 1.952, 14.633], [10.389, 5.257, 6.137], [1.166, 9.595, 11.09], [3.793, 6.082, 8.273], [10.167, 9.442, 11.646], [9.319, 3.712, 9.896], [6.3, 0.444, 12.145], [3.939, 5.173, 5.16], [8.042, 10.459, 7.651], [7.034, 8.044, 7.528], [0.086, 0.824, 7.587], [4.993, 6.322, 7.23], [9.786, 8.22, 6.022], [7.77, 4.099, 6.644], [8.208, 9.003, 9.83], [9.235, 4.966, 8.863], [4.836, 0.235, 9.536], [6.305, 4.276, 5.986], [5.329, 0.082, 6.267], [9.516, 3.917, 11.512], [7.97, 1.132, 6.539], [10.423, 5.112, 7.771], [2.055, 8.267, 11.26], [7.942, 1.624, 19.004], [2.015, 3.741, 19.86], [5.839, 7.068, 23.808], [7.257, 6.86, 19.517], [4.937, 5.49, 18.018], [3.97, 2.225, 14.299], [5.392, 0.042, 19.785], [1.873, 9.084, 14.767], [8.602, 1.816, 22.046], [1.882, 8.813, 23.435], [4.468, 0.065, 22.335], [9.517, 2.352, 16.837], [9.716, 3.567, 22.335], [5.914, 5.361, 19.819], [5.88, 5.311, 21.852], [4.712, 7.11, 20.192], [5.097, 8.544, 18.105], [5.739, 2.388, 17.412], [8.281, 7.063, 23.861], [3.03, 0.064, 23.859], [3.353, 5.315, 22.047], [6.958, 3.77, 14.854], [0.589, 7.066, 23.807], [2.336, 10.207, 19.824], [5.839, 3.564, 23.81], [0.632, 8.813, 21.85], [3.03, 3.564, 23.863], [1.881, 5.314, 23.435], [8.281, 0.064, 23.859], [7.134, 8.813, 23.436], [7.364, 7.597, 16.079], [1.882, 1.812, 23.435], [2.048, 6.861, 19.46], [0.63, 5.315, 21.848], [9.918, 10.254, 20.096], [0.833, 8.816, 19.678], [2.299, 3.871, 16.601], [3.353, 1.816, 22.046], [8.604, 8.814, 22.046], [8.601, 5.315, 22.045], [6.246, 8.642, 19.772], [4.856, 3.617, 20.297], [8.242, 0.123, 16.248], [10.402, 8.918, 17.811], [8.28, 3.566, 23.862], [5.88, 1.806, 21.853], [6.756, 9.364, 16.568], [0.629, 1.805, 21.851], [8.922, 3.585, 18.377], [10.197, 5.179, 18.134], [7.132, 1.812, 23.437], [3.634, 7.064, 18.284], [5.813, 2.062, 19.398], [0.77, 5.26, 19.799], [1.899, 1.783, 19.957], [3.729, 10.397, 17.961], [4.467, 3.566, 22.339], [5.353, 3.331, 13.609], [3.03, 7.064, 23.86], [5.881, 8.812, 21.852], [2.53, 8.716, 17.735], [9.718, 0.065, 22.333], [7.133, 5.314, 23.437], [3.353, 8.814, 22.045], [0.59, 3.566, 23.804], [4.468, 7.066, 22.336], [5.84, 0.065, 23.808], [0.589, 0.065, 23.807], [7.029, 3.944, 19.018], [9.203, 0.389, 18.15], [2.759, 6.454, 16.454], [9.718, 7.065, 22.333], [6.059, 4.181, 16.745], [4.574, 4.727, 15.369], [7.949, 5.005, 16.946], [4.933, 10.191, 16.2], [7.67, 9.298, 18.433], [3.667, 1.695, 18.946], [0.588, 1.528, 18.474], [8.299, 4.952, 12.066], [1.119, 3.651, 13.329], [7.735, 10.126, 12.267], [1.212, 2.226, 16.525], [8.832, 2.25, 14.477], [1.235, 8.052, 16.169], [10.061, 7.13, 20.148], [10.076, 6.983, 15.851], [8.566, 5.779, 14.844], [2.52, 0.731, 16.588], [9.764, 3.727, 20.215], [9.84, 4.17, 14.54], [3.535, 0.135, 14.43], [8.874, 7.075, 17.883], [2.215, 5.046, 14.239]]}, "structure_after_r2SCAN": {"cell_angstrom": [10.5, 10.5, 29.0], "elements": "O O O O Si O O Si O O O Si O O Si O O Si O O O O O O O O O O Si O Si O Si O O Si O Si O O O O Si O Si O O Si O O Si Si Si O O Si O O O O O Si Si O Si Si O Si Si Si O O O O O O O O O O O Hf Hf O Hf Hf O O O O O O O O O O O O O Hf O Hf O Hf O O O Hf O O O O Hf O O O O O Hf O Hf O Hf Hf Hf Hf Hf Hf Hf Hf O O O Hf Hf O O Hf O O O Hf O Hf Zr O O O O O O O Zr O Zr Eu Zr O O Eu O O O Eu Eu O", "tags": "1011110101001111001100110100100110001000100101010101011100000001010010011121111122212121112221212222221212111222111122121121111121221222222211121111111111111111111111", "positions_angstrom": [[1.343, 1.944, 9.781], [8.316, 8.392, 5.316], [6.29, 0.577, 10.344], [2.097, 0.374, 11.763], [2.553, 1.723, 10.869], [0.508, 4.771, 11.677], [6.318, 6.711, 5.138], [5.146, 5.649, 10.825], [1.421, 1.264, 5.391], [5.262, 10.305, 12.716], [6.534, 1.057, 5.816], [5.37, 5.598, 5.829], [4.362, 9.337, 10.084], [4.421, 5.145, 9.46], [8.73, 9.045, 11.391], [2.675, 2.911, 11.885], [9.181, 1.003, 5.458], [1.27, 0.757, 8.688], [6.841, 1.93, 12.691], [9.82, 2.558, 12.275], [0.269, 9.429, 5.592], [5.67, 9.144, 5.624], [8.432, 7.544, 12.045], [3.184, 7.388, 8.974], [2.613, 5.385, 7.432], [6.649, 6.196, 10.512], [7.86, 4.992, 7.994], [8.038, 2.604, 7.174], [3.417, 5.142, 15.347], [3.978, 0.631, 5.592], [2.709, 4.539, 6.048], [9.174, 6.261, 9.851], [3.531, 8.017, 10.432], [3.137, 3.019, 6.345], [5.168, 0.045, 7.89], [8.206, 8.943, 8.216], [1.176, 9.877, 9.507], [0.126, 0.5, 5.975], [1.202, 4.577, 5.456], [2.591, 0.856, 7.761], [5.241, 4.534, 11.948], [9.595, 8.329, 7.638], [6.825, 8.054, 5.899], [4.354, 6.968, 11.334], [2.78, 1.459, 6.26], [3.89, 1.383, 10.013], [8.992, 4.563, 5.654], [8.13, 6.255, 11.082], [10.44, 6.802, 5.664], [1.182, 2.037, 14.402], [10.389, 5.257, 6.137], [1.278, 9.606, 11.108], [3.793, 6.082, 8.273], [10.288, 9.371, 11.666], [9.327, 3.693, 9.854], [6.496, 0.492, 11.984], [3.939, 5.173, 5.16], [8.042, 10.459, 7.651], [7.034, 8.044, 7.528], [0.086, 0.824, 7.587], [4.993, 6.322, 7.23], [9.786, 8.22, 6.022], [7.77, 4.099, 6.644], [8.277, 8.956, 9.834], [9.235, 4.966, 8.863], [4.93, 0.229, 9.51], [6.305, 4.276, 5.986], [5.329, 0.082, 6.267], [9.667, 3.901, 11.434], [7.97, 1.132, 6.539], [10.423, 5.112, 7.771], [2.188, 8.3, 11.288], [8.401, 1.728, 18.717], [2.512, 3.859, 19.508], [6.395, 7.188, 23.429], [7.71, 6.99, 19.209], [5.394, 5.631, 17.685], [4.231, 2.402, 14.137], [5.851, 0.152, 19.533], [2.067, 9.191, 14.408], [9.158, 1.936, 21.666], [2.438, 8.933, 23.055], [5.024, 0.185, 21.956], [9.96, 2.431, 16.6], [10.271, 3.686, 21.956], [6.381, 5.489, 19.457], [6.436, 5.431, 21.473], [5.191, 7.236, 19.834], [5.566, 8.688, 17.759], [6.222, 2.457, 17.107], [8.837, 7.182, 23.481], [3.585, 0.184, 23.479], [3.909, 5.435, 21.667], [7.341, 3.769, 14.634], [1.144, 7.186, 23.427], [2.814, 10.338, 19.492], [6.395, 3.684, 23.43], [1.187, 8.932, 21.47], [3.585, 3.684, 23.483], [2.437, 5.434, 23.055], [8.836, 0.184, 23.479], [7.69, 8.933, 23.056], [7.768, 7.764, 15.744], [2.438, 1.932, 23.055], [2.535, 6.962, 19.101], [1.186, 5.435, 21.469], [10.416, 10.354, 19.745], [1.346, 8.93, 19.305], [2.764, 4.022, 16.325], [3.908, 1.935, 21.666], [9.16, 8.933, 21.666], [9.157, 5.435, 21.665], [6.716, 8.773, 19.411], [5.352, 3.74, 19.94], [8.646, 0.276, 15.916], [10.864, 9.054, 17.468], [8.836, 3.686, 23.482], [6.436, 1.926, 21.473], [7.149, 9.513, 16.233], [1.185, 1.925, 21.471], [9.384, 3.724, 18.055], [10.694, 5.258, 17.77], [7.688, 1.932, 23.057], [4.113, 7.209, 17.935], [6.291, 2.16, 19.084], [1.274, 5.366, 19.425], [2.42, 1.902, 19.626], [4.173, 10.517, 17.612], [5.023, 3.685, 21.959], [5.671, 3.393, 13.454], [3.585, 7.184, 23.48], [6.436, 8.932, 21.472], [2.974, 8.835, 17.426], [10.274, 0.185, 21.954], [7.688, 5.434, 23.057], [3.908, 8.934, 21.666], [1.145, 3.686, 23.425], [5.023, 7.186, 21.956], [6.396, 0.185, 23.428], [1.144, 0.184, 23.427], [7.486, 4.058, 18.672], [9.661, 0.517, 17.857], [3.24, 6.604, 16.132], [10.274, 7.185, 21.954], [6.505, 4.274, 16.471], [5.017, 4.852, 15.075], [8.382, 5.136, 16.64], [5.325, 10.33, 15.881], [8.118, 9.446, 18.087], [4.17, 1.804, 18.609], [1.056, 1.66, 18.203], [8.451, 4.951, 12.045], [1.405, 3.819, 13.189], [7.886, 10.13, 12.209], [1.663, 2.377, 16.276], [9.121, 2.191, 14.361], [1.632, 8.136, 15.854], [10.578, 7.246, 19.787], [10.5, 7.078, 15.51], [8.925, 5.917, 14.461], [2.889, 0.818, 16.342], [10.257, 3.866, 19.863], [10.219, 4.224, 14.382], [3.656, 0.3, 14.105], [9.314, 7.202, 17.56], [2.611, 5.213, 13.966]]}, "run_times": ["melt and quench of 2 cells with the learned potential PET-MAD, 64 runs (166 atoms): 3,130 to 5,239 s each on 4 vCPUs (AMD EPYC, Intel Xeon).", "r²SCAN relaxation in VASP, 128 runs (166 atoms): 823 to 12,157 s each on 16 vCPUs (AMD EPYC, Intel Xeon).", "HSE06 single point in VASP, 4 runs (166 atoms): 1,653 to 2,322 s each on 16 vCPUs (AMD EPYC, Intel Xeon)."]}